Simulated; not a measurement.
{"formula": "PdAuZn6", "space_group": "P4/mmm", "property": "relaxed structure and formation energy", "method": {"name": "r²SCAN", "program": "dft", "known_error": "On alloys and other crystals with few anions or none in our tests, it missed measured formation enthalpies by 0.05 eV per atom and volumes by 1.5% on average. Its competing phases and elements may have used any of our builds. Put on one zero, their energies agreed within 0.13 meV per atom in nine of ten, but about one magnetic run in fifty ended in another state."}, "notes": ["A learned potential took the relaxation's first steps, and DFT finished it. No distortion of lower symmetry was looked for, except any that an order of spins or orbitals brings, so the crystal may be unstable against one.", "The values with spin–orbit coupling rest on a further run, with no atom moved. All the others leave it out.", "The hull is built from a list of measured and predicted phases of these elements, in the same method. Most of those were relaxed by a learned potential and then loosely by DFT, which in a few left the potential's cell as it was.", "In our tests the cohesive energies of 22 transition metals missed by 0.4 eV per atom on average, and a compound carries its elements' errors in proportion.", "The states at the Fermi level are averaged over about 0.1 eV.", "A label such as Zn1 counts that element's sites, in the structure's order.", "The formation energy is relative to fcc Pd (ferromagnetic in r²SCAN, unlike the real metal; the moments lower that metal by about 10 meV per Pd atom), fcc Au and hcp Zn.", "Our list of phases has no other structure of this formula, so none was compared."], "structure": {"cell": {"a": 3.844, "c": 7.755}, "sites": [["Pd", "1a", 0, 0, 0], ["Au", "1b", 0, 0, 0.5], ["Zn", "1c", 0.5, 0.5, 0], ["Zn", "1d", 0.5, 0.5, 0.5], ["Zn", "4i", 0, 0.5, 0.2441]], "relaxed_in": "r²SCAN", "before_relaxation": {"source": "a calculated one from the Alexandria database", "space_group": "P4/mmm", "cell": {"a": 3.88, "c": 7.963}, "sites": [["Pd", "1a", 0, 0, 0], ["Au", "1b", 0, 0, 0.5], ["Zn", "1c", 0.5, 0.5, 0], ["Zn", "1d", 0.5, 0.5, 0.5], ["Zn", "4i", 0, 0.5, 0.2434]]}}, "values": {"formation_energy_eV_per_atom": -0.247, "energy_above_hull_meV_per_atom": 31, "cohesive_energy_eV_per_atom": 2.29, "band_gap_eV": 0.0, "states_at_fermi_level_per_eV_per_atom": 0.22, "unenhanced_sommerfeld_coefficient_mJ_per_K2_per_mol_of_atoms": 0.52, "density_g_per_cm3": 10.08, "volume_Å3_per_atom": 14.33, "magnetic_order": "none", "formation_energy_with_spin_orbit_eV_per_atom": -0.252, "band_gap_with_spin_orbit_eV": 0.0, "states_at_fermi_level_with_spin_orbit_per_eV_per_atom": 0.22, "dimensions_of_bonding": 3, "is_polar": false, "nearest_neighbours_Å": {"Pd–Zn": 2.7, "Zn–Zn": 2.7, "Au–Zn": 2.72}, "neighbours": {"Pd": "12 Zn (8 at 2.70 and 4 at 2.72 Å) [cuboctahedron]", "Au": "12 Zn (4 at 2.72 and 8 at 2.76 Å) [cuboctahedron]", "Zn1": "8 Zn at 2.70 Å and 4 Pd at 2.72 Å [cuboctahedron]", "Zn2": "4 Au at 2.72 Å and 8 Zn at 2.76 Å [cuboctahedron]", "Zn3": "2 Pd at 2.70 Å, 8 Zn (2 at 2.70, 4 at 2.72 and 2 at 2.76 Å) and 2 Au at 2.76 Å [cuboctahedron]"}, "shortest_distances_of_other_pairs_Å": {"Pd–Pd": 3.84, "Au–Au": 3.84, "Pd–Au": 3.88}, "lowest_mixture_of_other_formulas": [{"formula": "AuZn3", "space_group": "Pm-3n", "share_of_atoms": 0.5, "formation_energy_eV_per_atom": -0.18, "structure_is_from": "the Materials Project"}, {"formula": "PdZn3", "space_group": "I4/mmm", "share_of_atoms": 0.5, "formation_energy_eV_per_atom": -0.376, "structure_is_from": "the Materials Project"}], "energy_above_that_mixture_meV_per_atom": 31}, "notes_on_the_results": {"notes": ["No lower state came from starting with parallel spins."]}, "run_times": {"relaxation_and_ground_state": ["The learned potential PET-MAD, first guess at the structure, which DFT may not use (8 atoms): 14 s on 4 vCPUs (Intel Xeon).", "r²SCAN single point, 5 runs (8 atoms): from 8 s (294 k-points, light settings) to 16 s (810 k-points) on 4 vCPUs (AMD EPYC), summing to 55 s.", "r²SCAN relaxation (8 atoms, 384 k-points, 10 steps): 32 s on 4 vCPUs (AMD EPYC).", "r²SCAN relaxation (8 atoms, 810 k-points, 6 steps): 11 s on 16 vCPUs (AMD EPYC).", "r²SCAN single point with band energies (8 atoms, 384 k-points, bands at 175 k-points): 18 s on 4 vCPUs (AMD EPYC).", "r²SCAN single point with density of states (8 atoms, 216 k-points, 1,728-point k-mesh for the density of states): 19 s on 4 vCPUs (AMD EPYC).", "r²SCAN+SOC single point with density of states (8 atoms, 216 k-points, 1,728-point k-mesh for the density of states): 18 s on 16 vCPUs (AMD EPYC).", "Together these used 17 vCPU-minutes."]}}